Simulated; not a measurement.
{"material": "amorphous Sc₀.₆Ti₀.₄O₁.₇ on GaN", "family": "amorphous insulators on GaN and silicon carbide", "design": {"channel": "GaN", "host": "Sc", "guest": "Ti", "share": 0.4, "nitrogen": 0}, "what": "one cell of amorphous Sc₀.₆Ti₀.₄O₁.₇", "formula": "Sc24Ti16O68", "method": "Quenched from the melt with the learned potential PET-MAD, which also gave the vibrations, and relaxed with its cell in r²SCAN (our DFT code). The gap with vibrations is from one snapshot, so its difference from the gap at rest is noisy. A gap is at Γ. It passes over one filled level for every 20 anions, and up to as many empty ones that are spread over fewer than ten atoms. The optical permittivity is from r²SCAN in VASP.", "check_against_measurements": {"summary": "Barriers for holes were compared with 18 photoemission values from three groups, mostly of simple oxides on GaN. A change of insulator within one group's values was 0.63 eV off, against 1.03 eV for predicting no change, but among the metal oxides alone it was hardly better than predicting no change. Barriers for electrons failed the same check (1.6 eV off, no better than no change), and oxynitrides, the interface's own dipole and the other properties are unchecked.", "properties": {"barrier for holes": {"bar": "missed, with an error in a change of 0.63 eV, where 0.5 was allowed and predicting no change gives 1.03", "least_change_taken_as_resolved": "0.65 eV"}}, "failed": {"barrier for electrons": "an error in a change of 1.63 eV, against a bar of 0.50 and 1.60 for predicting no change"}}, "known_limit": "Against 12 measured cases on GaN and SiC, ten of this method's conduction edges were within about 0.8 eV, as often high as low. MgO's was about 3 eV too low, and that of an oxide of Al and Ti 1.5 eV too high. So a change in the barrier for electrons between insulators was no better than predicting none.", "caveats": ["By our own rule, a cell is partly crystallised if its cations' strongest Bragg peak is over half a perfect crystal's. Glassy ones have 0.15 to 0.4 of it, and some lie between.", "The hybrid's gaps of these glasses can miss those of real films by about 2 eV either way. Silica's is 9.9 eV against a measured 8.9 (Afanas'ev and Stesmans, 2000), and MgO's barriers on GaN are 2.3 eV for holes and 0.1 for electrons, against a measured 1.2 and 2.8 (Supardan and colleagues, 2019)."], "quench_ps": 13.8, "partly_crystallised": false, "density_g_cm3": 3.612, "optical_permittivity_zz": 4.526, "gap_ev": {"r2scan": 3.754, "hse06": 4.995, "dielectric_dependent_pbe0": 5.476, "dielectric_dependent_pbe0_with_vibrations": 5.206}, "cations": {"Sc": {"anions_around": 5.958, "median_bond_angstrom": 2.109}, "Ti": {"anions_around": 5.25, "median_bond_angstrom": 1.898}}, "largest_force_left_ev_angstrom": 0.035, "structure_from_learned_potential": {"lattice_angstrom": [[11.134, 0.0, 0.0], [0.0, 11.134, 0.0], [0.0, 0.0, 11.134]], "sites_fractional": [["Ti", 0.9984, 0.2435, 0.8348], ["Sc", 0.1634, 0.659, 0.4812], ["Ti", 0.056, 0.9056, 0.941], ["O", 0.4103, 0.1355, 0.8127], ["Sc", 0.5316, 0.9666, 0.8082], ["O", 0.6108, 0.2781, 0.9241], ["Sc", 0.7894, 0.1137, 0.5014], ["Ti", 0.3978, 0.7979, 0.2935], ["O", 0.1179, 0.1722, 0.734], ["O", 0.9268, 0.8137, 0.9251], ["O", 0.8374, 0.554, 0.968], ["Ti", 0.3645, 0.1077, 0.9758], ["O", 0.9664, 0.3505, 0.7096], ["O", 0.909, 0.1081, 0.8569], ["O", 0.9409, 0.0196, 0.5745], ["O", 0.7471, 0.8833, 0.2123], ["Ti", 0.9883, 0.8837, 0.6519], ["O", 0.7561, 0.1176, 0.0687], ["Sc", 0.3026, 0.1279, 0.2991], ["Ti", 0.7117, 0.4433, 0.8955], ["Sc", 0.6195, 0.9788, 0.3203], ["Sc", 0.3469, 0.834, 0.9872], ["O", 0.738, 0.3833, 0.1239], ["O", 0.4695, 0.5672, 0.706], ["Ti", 0.5645, 0.2369, 0.728], ["O", 0.2133, 0.0351, 0.5574], ["O", 0.2691, 0.5106, 0.4226], ["Sc", 0.2022, 0.4265, 0.0321], ["Sc", 0.1408, 0.6803, 0.159], ["O", 0.6941, 0.5738, 0.7974], ["O", 0.2142, 0.4547, 0.7021], ["O", 0.481, 0.0878, 0.4011], ["O", 0.0824, 0.8175, 0.5392], ["O", 0.124, 0.1194, 0.3515], ["O", 0.2549, 0.5352, 0.1769], ["Ti", 0.8744, 0.5549, 0.4195], ["O", 0.2829, 0.6594, 0.6131], ["Sc", 0.2482, 0.0421, 0.7403], ["O", 0.4066, 0.9445, 0.6738], ["Sc", 0.8723, 0.5125, 0.1463], ["Ti", 0.7033, 0.2478, 0.208], ["O", 0.3611, 0.2853, 0.374], ["O", 0.0976, 0.2787, 0.9664], ["O", 0.954, 0.4583, 0.3054], ["O", 0.6406, 0.1856, 0.5822], ["Ti", 0.7597, 0.1677, 0.9157], ["Sc", 0.5385, 0.6554, 0.8617], ["O", 0.948, 0.2053, 0.1967], ["O", 0.4627, 0.4354, 0.2007], ["O", 0.2874, 0.9463, 0.3383], ["O", 0.0231, 0.0094, 0.0682], ["Sc", 0.1155, 0.9253, 0.3886], ["O", 0.2421, 0.0039, 0.9249], ["O", 0.6583, 0.0931, 0.7985], ["O", 0.0936, 0.9229, 0.7733], ["O", 0.9187, 0.2233, 0.4661], ["O", 0.3108, 0.7574, 0.1497], ["O", 0.6224, 0.6897, 0.5544], ["O", 0.7662, 0.596, 0.2774], ["O", 0.4953, 0.8992, 0.2286], ["O", 0.3562, 0.7577, 0.8236], ["Sc", 0.4225, 0.6005, 0.1091], ["O", 0.1433, 0.7739, 0.9918], ["O", 0.4955, 0.7314, 0.0131], ["Sc", 0.8746, 0.0348, 0.1833], ["Sc", 0.6349, 0.5177, 0.6301], ["Sc", 0.4446, 0.7524, 0.6407], ["O", 0.5183, 0.4644, 0.4826], ["O", 0.2792, 0.1095, 0.1265], ["O", 0.5654, 0.4964, 0.9823], ["O", 0.9448, 0.6987, 0.1579], ["O", 0.8478, 0.8043, 0.6754], ["O", 0.4446, 0.2999, 0.6329], ["Sc", 0.5233, 0.2665, 0.4614], ["Ti", 0.0743, 0.4295, 0.6226], ["Sc", 0.3625, 0.4725, 0.5881], ["Ti", 0.8549, 0.7808, 0.2688], ["O", 0.367, 0.2935, 0.0041], ["O", 0.3053, 0.5449, 0.9488], ["O", 0.8493, 0.7312, 0.4366], ["O", 0.4238, 0.8091, 0.4649], ["O", 0.6504, 0.3276, 0.3422], ["O", 0.6963, 0.9375, 0.4843], ["O", 0.0561, 0.5385, 0.0505], ["O", 0.9586, 0.9096, 0.2965], ["O", 0.583, 0.8045, 0.7611], ["Sc", 0.0732, 0.156, 0.554], ["Sc", 0.2393, 0.6202, 0.7973], ["Sc", 0.0241, 0.2909, 0.3373], ["Ti", 0.3044, 0.4182, 0.293], ["O", 0.7668, 0.4858, 0.5033], ["O", 0.5539, 0.213, 0.1529], ["O", 0.1223, 0.3266, 0.5067], ["O", 0.0162, 0.5572, 0.5262], ["O", 0.0537, 0.6179, 0.8073], ["O", 0.1528, 0.745, 0.3275], ["Sc", 0.3788, 0.9778, 0.5005], ["Sc", 0.1039, 0.1681, 0.1104], ["O", 0.4873, 0.6536, 0.2774], ["O", 0.7488, 0.1086, 0.3141], ["Sc", 0.5986, 0.5128, 0.3278], ["Ti", 0.5124, 0.3409, 0.0514], ["Ti", 0.9733, 0.6489, 0.9399], ["Ti", 0.7407, 0.7953, 0.5531], ["O", 0.6637, 0.3671, 0.7346], ["O", 0.1817, 0.322, 0.2153], ["O", 0.4674, 0.9815, 0.9817], ["O", 0.839, 0.3159, 0.9013]]}, "structure_after_r2scan": {"lattice_angstrom": [[10.6, -0.161, 0.064], [-0.161, 11.268, -0.468], [0.064, -0.468, 11.31]], "sites_fractional": [["Ti", 0.9936, 0.2581, 0.8419], ["Sc", 0.1869, 0.6733, 0.4896], ["Ti", 0.0815, 0.9158, 0.9334], ["O", 0.4152, 0.1338, 0.806], ["Sc", 0.5092, 0.9596, 0.7968], ["O", 0.6057, 0.2677, 0.9296], ["Sc", 0.784, 0.126, 0.4744], ["Ti", 0.3417, 0.7898, 0.2939], ["O", 0.1071, 0.1921, 0.7325], ["O", 0.9535, 0.8014, 0.9476], ["O", 0.8487, 0.5284, 0.9787], ["Ti", 0.3636, 0.131, 0.9829], ["O", 0.9636, 0.3775, 0.7269], ["O", 0.92, 0.1138, 0.8752], ["O", 0.9478, 0.0278, 0.5438], ["O", 0.736, 0.85, 0.1954], ["Ti", 0.9854, 0.9052, 0.6372], ["O", 0.7427, 0.0888, 0.0604], ["Sc", 0.3059, 0.114, 0.3026], ["Ti", 0.7134, 0.4344, 0.8903], ["Sc", 0.6041, 0.9486, 0.2987], ["Sc", 0.4021, 0.8419, 0.0312], ["O", 0.7232, 0.3536, 0.1356], ["O", 0.4751, 0.5664, 0.7015], ["Ti", 0.5549, 0.2239, 0.726], ["O", 0.2182, 0.067, 0.5609], ["O", 0.29, 0.5109, 0.4122], ["Sc", 0.2386, 0.4332, 0.9627], ["Sc", 0.1392, 0.6385, 0.1605], ["O", 0.7065, 0.574, 0.8055], ["O", 0.2124, 0.4669, 0.7819], ["O", 0.4713, 0.0714, 0.4027], ["O", 0.0898, 0.8324, 0.5296], ["O", 0.1186, 0.1358, 0.3682], ["O", 0.2585, 0.5016, 0.1456], ["Ti", 0.8936, 0.5621, 0.4317], ["O", 0.2642, 0.6431, 0.6452], ["Sc", 0.2388, 0.0647, 0.7407], ["O", 0.3679, 0.9313, 0.6792], ["Sc", 0.8353, 0.5026, 0.1602], ["Ti", 0.7118, 0.213, 0.2129], ["O", 0.3674, 0.2799, 0.3601], ["O", 0.0905, 0.3072, 0.9721], ["O", 0.9438, 0.459, 0.2988], ["O", 0.6348, 0.1688, 0.5852], ["Ti", 0.752, 0.1527, 0.9173], ["Sc", 0.5346, 0.6336, 0.8758], ["O", 0.9273, 0.1927, 0.1912], ["O", 0.4791, 0.445, 0.2164], ["O", 0.2591, 0.9412, 0.3507], ["O", 0.0368, 0.005, 0.0724], ["Sc", 0.0799, 0.961, 0.4039], ["O", 0.2078, 0.0838, 0.9255], ["O", 0.6585, 0.0827, 0.7947], ["O", 0.0871, 0.9384, 0.768], ["O", 0.9235, 0.245, 0.4785], ["O", 0.2994, 0.7318, 0.1341], ["O", 0.604, 0.6693, 0.5241], ["O", 0.7317, 0.5962, 0.2751], ["O", 0.4449, 0.9014, 0.2116], ["O", 0.4283, 0.7733, 0.8298], ["Sc", 0.4415, 0.5957, 0.1166], ["O", 0.2142, 0.8247, 0.9428], ["O", 0.5358, 0.726, 0.0345], ["Sc", 0.8683, 0.9976, 0.159], ["Sc", 0.6437, 0.5097, 0.6356], ["Sc", 0.4409, 0.7372, 0.637], ["O", 0.5209, 0.4404, 0.495], ["O", 0.2839, 0.1155, 0.1306], ["O", 0.5847, 0.4891, 0.9971], ["O", 0.945, 0.665, 0.171], ["O", 0.846, 0.8192, 0.6587], ["O", 0.4302, 0.2847, 0.6345], ["Sc", 0.5211, 0.2539, 0.4635], ["Ti", 0.0764, 0.4764, 0.674], ["Sc", 0.3503, 0.4482, 0.5966], ["Ti", 0.8456, 0.7625, 0.2702], ["O", 0.3735, 0.3062, 0.0103], ["O", 0.3628, 0.5712, 0.9392], ["O", 0.8518, 0.7263, 0.4312], ["O", 0.3655, 0.7856, 0.473], ["O", 0.6853, 0.2649, 0.3677], ["O", 0.6834, 0.9189, 0.4547], ["O", 0.1117, 0.5918, 0.9797], ["O", 0.9557, 0.8968, 0.2827], ["O", 0.599, 0.8486, 0.6736], ["Sc", 0.0891, 0.2015, 0.5559], ["Sc", 0.2436, 0.6572, 0.8317], ["Sc", 0.0047, 0.2883, 0.3255], ["Ti", 0.3049, 0.407, 0.2834], ["O", 0.7775, 0.4925, 0.509], ["O", 0.5455, 0.2026, 0.1611], ["O", 0.1685, 0.3701, 0.5668], ["O", 0.0321, 0.5646, 0.5288], ["O", 0.0344, 0.6266, 0.7728], ["O", 0.1767, 0.7135, 0.3211], ["Sc", 0.3625, 0.9673, 0.5085], ["Sc", 0.1047, 0.1775, 0.0911], ["O", 0.4705, 0.6774, 0.2863], ["O", 0.7511, 0.0678, 0.2944], ["Sc", 0.5708, 0.5579, 0.3673], ["Ti", 0.5411, 0.3364, 0.0763], ["Ti", 0.9626, 0.6394, 0.918], ["Ti", 0.7104, 0.8051, 0.5544], ["O", 0.6484, 0.3658, 0.7382], ["O", 0.1643, 0.3114, 0.2293], ["O", 0.4627, 0.9989, 0.9733], ["O", 0.8287, 0.308, 0.8979]]}, "run_times": ["r²SCAN and HSE06 on the channel's crystal in our DFT code (4 atoms): 11 s on 16 vCPUs (Intel Xeon).", "melt, quench and vibrations of the glass with PET-MAD, 6 runs (108 atoms): 1,281 to 2,616 s each on 4 vCPUs (AMD EPYC, Intel Xeon).", "r²SCAN relaxation of the glass in our DFT code, 6 runs (108 atoms): 129 to 663 s each on 16 vCPUs (AMD EPYC, Intel Xeon).", "levels of the glass in our DFT code, once with HSE06 and twice with dielectric-dependent PBE0, 6 runs (108 atoms): 391 to 522 s each on 16 vCPUs (AMD EPYC, Intel Xeon).", "melt and quench of the insulator on the channel with PET-MAD, 10 runs (285 atoms): 726 to 2,627 s each on 16 vCPUs (AMD EPYC, Intel Xeon).", "r²SCAN relaxation of the stack in our DFT code, 10 runs (375 atoms): 384 to 716 s each on 16 vCPUs (AMD EPYC, Intel Xeon)."]}